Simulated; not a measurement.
{"formula": "ZnIn2Te3Se", "space_group": "P1", "property": "point defect", "of": {"defect": "Te vacancy", "site": ["Te", "1a", 0.6425, 0.1416, 0.2621]}, "method": {"name": "r²SCAN+rVV10 supercell at one k-point, searched from several starting structures in PBEsol, corrected for its size, and set against HSE06's band edges", "program": "VASP 6.6.1, with our DFT code for the band edges and the permittivity, and pydefect 0.10.1 for the correction", "known_error": "Seven anion vacancies' levels were 0.6 eV from measured ones on average; formation energies were 0.5 eV off for Schottky and Frenkel pairs, nearly all in halides, and a like calculation of neutral oxygen vacancies was 0.8 eV off."}, "notes": ["Charges from +2 to −4 were calculated, in a supercell of 49 atoms whose images lie 11.3 Å apart. There, at one mean-value k-point, away from Γ, VASP relaxed 21 defect structures with PBEsol, and then, with r²SCAN+rVV10, the best at each charge that the defect held. A relaxation stops, often at its first step in the second functional, once it is predicted to gain under 4 meV more in the first or 8 meV in the second, and that gain is counted. One that runs out of steps may have up to 50 meV left. The size correction (after Kumagai and Oba) uses a static permittivity of 11.1 to 11.8 by axis. Of three sites it is on the one that is lowest at a charge of +2, by 0.05 and 0.05 eV in PBEsol. Its other charges were started only there, and on another site its levels may differ.", "The remaining notes are on the crystal's structure and ground state.", "The gap in r²SCAN+rVV10 is typically 20 to 30% too narrow, by our tests.", "With spin–orbit coupling a gap in r²SCAN+rVV10 is usually too narrow, so it needn't be nearer the real one than the gap without."], "caution": "Some of these results are doubtful; see the notes after them.", "structure": {"cell": {"a": 6.047, "b": 6.06, "c": 7.409, "alpha": 65.96, "beta": 65.98, "gamma": 89.43}, "sites": [["Zn", "1a", 0, 0, 0], ["In", "1a", 0.2355, 0.7572, 0.4841], ["In", "1a", 0.4818, 0.5195, 0.9975], ["Te", "1a", 0.393, 0.3567, 0.7263], ["Te", "1a", 0.6425, 0.1416, 0.2621], ["Te", "1a", 0.8585, 0.9348, 0.7283], ["Se", "1a", 0.0877, 0.6283, 0.247]], "relaxed_in": "r²SCAN+rVV10", "starting_structure": "a calculated one from the Open Quantum Materials Database"}, "values": {"host_band_gap_eV": 1.64, "stable_charges": [2, 0, -2], "transition_levels": [{"charges": "+2/0", "above_valence_band_eV": 0.19, "below_conduction_band_eV": 1.45}, {"charges": "0/-2", "above_valence_band_eV": 1.42, "below_conduction_band_eV": 0.22}], "formation_energy_with_fermi_level_at_valence_band_top_eV": {"+2": 1.22, "+1": 2.2, "0": 1.6, "-1": 3.13, "-2": 4.44, "-3": 6.79}, "formation_energy_with_fermi_level_in_mid_gap_eV": 1.6, "growth_for_these_energies": {"favours_the_defect": "most", "chemical_potentials_from_elements_at_0_K_eV": {"Te": -0.36}, "in_equilibrium_with": ["the phases into which the crystal would decompose, in its place", "solid ZnIn₂Se₄ from the Materials Project", "solid ZnIn₂Te₄ from the Materials Project", "solid InTe (structure by analogy)", "solid ZnSe from the Materials Project"]}, "opposite_growth": {"chemical_potentials_from_elements_at_0_K_eV": {"Te": 0.0}, "in_equilibrium_with": ["the phases into which the crystal would decompose, in its place", "elemental Te"], "adds_to_formation_energy_eV": 0.36}, "capture_of_a_carrier": {"charge_before": -2, "captures": "hole", "zero_phonon_line_eV": 1.3, "relaxation_energy_eV": 0.2, "mean_phonon_energy_meV": 17, "huang_rhys_factor": null, "classical_barrier_to_nonradiative_capture_eV": 1.51, "emission_peak_if_radiative_eV": 1.1, "emission_width_at_300_K_eV": 0.24}}, "ground_state": {"method": "r²SCAN+rVV10", "program": "our DFT code", "energy_above_hull_meV_per_atom": 9, "magnetic_order": "none"}, "notes_on_the_results": {"notes": ["Aligned by the mean electrostatic potential, HSE06's valence-band top lies 0.21 eV below r²SCAN+rVV10's, and its conduction-band bottom 0.18 eV above r²SCAN+rVV10's, whose gap is 1.25 eV with the supercell's settings. These values leave out spin–orbit coupling, which narrows the ground state's gap by 0.21 eV. Unless it is said below, a deep level stays put while those edges move, so its depth changes by that edge's shift.", "The level (+2/0) takes more than one electron at once (negative U), and there the charge +1 lies 0.79 eV higher. The level (0/−2) takes more than one electron at once (negative U), and there the charge −1 lies 0.11 eV higher.", "At a charge of +2, its nearest Zn (at first 2.66 Å away) moves about 0.7 Å outwards, and its 2 nearest In (at first 2.81 Å away) move about 0.75 Å outwards. At a charge of 0, its nearest Zn (at first 2.66 Å away) moves about 0.65 Å outwards, and its 2 nearest In (at first 2.81 Å away) move about 0.5 Å inwards. At a charge of −2, one In atom nearby moves 1.2 Å towards the site, and then has 1 Zn at 2.71 Å, 1 Se at 2.77 Å, 2 Te at 3.05 to 3.24 Å and 1 In at 3.06 Å, while one other In atom moves 0.7 Å towards the site.", "These energies put the crystal 9 meV per atom above its competing phases of other formulas, which is within the functional's error, so it is taken as level with them, which narrows the chemical potentials' range or fixes them.", "At a charge of −2 the defect can capture a hole from the valence-band top, which frees 1.30 eV. The atoms then move, by 13.4 amu^½ Å in mass-weighted distance, and give 0.20 eV to phonons, so the emission peaks at 1.10 eV. Of that relaxation, 0.04 eV is the correction for the cell's size, mostly for the ions' polarisation beyond it. The motion and its forces are only those within the cell. By the forces that set off that motion, the phonons' mean energy is 17 meV, and so the Huang–Rhys factor is 12. That makes the band 0.14 eV wide at half its height in the cold, and 0.24 eV at 300 K. The two states' parabolas cross 1.5 eV up, which is the classical barrier to capture without light. Any error in HSE06's gap passes into these energies. This capture is at the level (−1/−2), 1.30 eV above the valence-band top and 0.34 eV below the conduction-band bottom. That isn't among the levels above, since the state at a charge of −1 misses being stable by 0.11 eV where it comes nearest. In that state, with one unpaired electron and 71% of the atoms' spin on two In and two Te, its nearest Zn (at first 2.66 Å away) moves about 0.6 Å outwards, and its 2 nearest In (at first 2.81 Å away) move about 0.65 Å inwards. Stiff modes rule the phonons' mean energy, and far softer ones the atoms' motion, so that Huang–Rhys factor can't be trusted. In our tests in GaN, this method's emission peaks were 0.15 to 0.9 eV too low.", "That near the valence-band top, and at so high a charge, (+2/0) may not lie in the gap at all, given the error of the correction for the cell's size. That near the conduction-band bottom, and at so high a charge, (0/−2) may not lie in the gap at all, given the error of the correction for the cell's size.", "With the Fermi level at the valence-band top, the formation energy is 9.23 eV at a charge of −4. By these runs that charge is never stable, and in a larger cell the defect may not keep it.", "The size correction reaches 1.9 eV, so the energy at a charge of −3 is less sure. The level (+2/0) lies inside r²SCAN's own valence band, and would leave the gap if it moved with that edge to HSE06's. Only the nearest neighbours are listed, so longer bonds may be left out."]}, "run_times": {"this_property": ["Our DFT code, r²SCAN single point, 2 runs (7 atoms): 15 s (48 k-points) and 35 s (180 k-points) on 4 vCPUs (AMD EPYC).", "Our DFT code, r²SCAN single point with band energies (7 atoms, 48 k-points, bands at 196 k-points): 14 s on 16 vCPUs (AMD EPYC).", "Our DFT code, r²SCAN single point with band energies (7 atoms, 48 k-points, bands at 22 k-points): 16 s on 4 vCPUs (AMD EPYC).", "Our DFT code, HSE06 single point with band energies (7 atoms, 100 k-points, bands at 3 k-points): 2.4 min on 32 vCPUs (Intel Xeon).", "Our DFT code, r²SCAN single point with band energies (7 atoms, 100 k-points, bands at 4 k-points): 20 s on 4 vCPUs (Intel Xeon).", "Our DFT code, r²SCAN DFPT Γ-point phonons, permittivity and Born charges with their ground state (7 atoms, 120 k-points, 448-point k-mesh for the density and further k-points of its own for the field's response): 4.7 min on 16 vCPUs (Intel Xeon).", "pydefect, finite-size charge corrections, 29 runs: 2 to 3 s each on 4 vCPUs (AMD EPYC), summing to 72 s.", "Its runs, timed or not, include those on the perfect crystal, and any on an element, but not those behind its hull of competing phases."]}}